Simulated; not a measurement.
{"step": "H2* → 2 H*", "covered_by": "PhEt*, 2 in the cell, or 1.3 a nm²", "abbreviations": {"PhEt": "ethylbenzene, C8H10"}, "face": "Ru(0001)", "about": "Part of a network of reactions for the thermal atomic layer deposition of Ru on itself. The slab was cut from the crystal at rev-vdW-DF2's lattice (a = 2.711, c = 4.276 Å), and is 6.4 Å thick, with its lowest 50% of atoms held. In rev-vdW-DF2's tests of this slab with Cl, CO and an adatom, a finer k-mesh than the energies' moved an energy of adsorption by up to 0.01 eV (0.5%), a wider cell (where the site was the same) by 0.01 eV (0.6%), and more held layers by 0.07 eV (3.3%), where the percentages are of those energies' mean size.", "method": "Plane-wave PAW DFT in our DFT code. rev-vdW-DF2 made the structures and vibrations, from starts that learned potentials proposed, and r²SCAN+rVV10, optB88-vdW and RPBE are single points on those structures. optB88-vdW is close kin to rev-vdW-DF2, so their agreement shows little. RPBE has no dispersion, so it binds large fragments too weakly, to the slab and to each other. A star marks what is adsorbed. Energies are electronic, with no zero-point energy unless they say so. PET-MAD ran with D3 dispersion. The slab is Ru100, with its lowest 50 atoms held, in a cell of 1.59 nm² by 25 Å, with a dipole correction. Its k-mesh is 2×2 shifted for structures and 3×3 shifted for energies, which are extrapolated from a Gaussian smearing of 0.2 eV. Each energy had a search for lower electronic states. rev-vdW-DF2's also tested for a magnet, and the other methods have spin only where it found one. In a bond or a structure the slab's atoms are marked (s) and the layer's (l), and z is from the slab's highest atom under the layer alone. Atoms count as bonded within 1.22 times the sum of their covalent radii plus 0.1 Å, and hollows of different stacking aren't told apart. Wavenumbers are with the slab held still, so by the reduced mass the stretch of a bond to one of its atoms is too low, by up to about half where that atom is much the lighter. The layer is held still too, so the stretch of a heavy atom's bond to one of its light atoms can be several times too low. The layer's copies are spectators, and whatever the equation names is added to them. Every structure has that same count, which stay whole on the slab but are arranged anew, and its energy is taken against the layer alone, as its own search arranged it, which needn't be the lowest way. What is added can squeeze the spectators into the rest of a small cell, which can cost more than on a wide face at this coverage. Only a metal atom that is added, bare or in a complex, may bond to spectators, and not if one of its ligands is their like. Any other bond to one counts as another species, and so as another step. Whether such a layer would form, or last at a process's temperature, isn't tested here. Each reactant and product is at its lowest found, in a cell of its own with the whole layer. But H2* was sought by landing the free molecule, so a lower form may lie behind a barrier. A path may pass through such a form, and the values still count from the given one.", "the_layer_alone_in_rev-vdW-DF2": {"copies_by_their_bonds": {"C to 1 Ru (×5)": 2}}, "search": "The learned potential PET-MAD began 18 scans and 40 guesses with the bonds half made, tried tops in 64 further arrangements of the spectators, and refined the lowest. DFT tried 3 of its lowest paths, and a lower one may exist. Moves between sites, of the spectators too, are taken to be faster than the step.", "known_errors": ["Against 15 barriers of small molecules on Ru, Rh, Ir and NiAl, derived from measurements (three are those of functionals that match molecular beams, one of them RPBE), the mean absolute error was 0.41 eV (46% of the mean size) in rev-vdW-DF2, 0.50 (55%) in r²SCAN+rVV10, 0.35 (39%) in optB88-vdW and 0.16 (18%) in RPBE. On average rev-vdW-DF2 put the 7 from the gas 0.56 eV (77%) too low, the 5 splittings on the surface 0.29 eV (31%) too low and the 3 recombinations 0.28 eV (22%) too high. In rev-vdW-DF2, 29 differences between them of over 0.2 eV (0.87 on average) were 58% off, and 86% had the right sign. So rev-vdW-DF2 missed our pass mark (0.2 eV and 25%, with differences under 50% off and 85% right in sign). RPBE met it. Trends between faces are barely tested. No measured case had a halogen, a precursor or a large ligand, or was on Mo or a silicide.", "That check is of clean faces. Among spectators only two values were checked, water's binding among O on Ru and CO's barrier to burning among O on Rh (with 0.44 of a layer, against the measured 0.5), and the mean absolute error was 0.18 eV (20% of the mean size) in rev-vdW-DF2, 0.33 (37%) in r²SCAN+rVV10, 0.18 (21%) in optB88-vdW and 0.27 (30%) in RPBE. These are too few for a pass.", "A lower arrangement may exist. A fragment that is no step's reactant has seldom had such a start.", "Of 161 random states and tops on covered faces, a search twice as long from another seed found one lower by over 0.1 eV for 29 (18%), by 1.12 eV at most, and only a higher one for 25. It found one for 1 of the 2 that had none.", "In 14 random cases with no spin in the narrower cells, VASP's r²SCAN+rVV10 gave the saddles' heights over their two ends within 0.008 eV of this program's on average (1.0% of their mean size), and 0.04 eV at worst."], "outcome": "The top is a saddle that was converged on DFT's forces, with a negative curvature along its mode. DFT relaxations from its two sides gave the structures before and after it. Those could stop at 0.05 eV/Å, so either may be a shelf and no true minimum.", "top_above_the_reactants_eV": {"covered": {"rev-vdW-DF2": 0.07, "r²SCAN+rVV10": 0.05, "optB88-vdW": 0.08, "RPBE": 0.2, "range": "0.15 eV, of values near zero (0.03 eV without RPBE)"}, "clean": {"rev-vdW-DF2": 0.04, "r²SCAN+rVV10": 0.02, "optB88-vdW": 0.05, "RPBE": 0.04}}, "top_above_the_free_molecule_eV": {"covered": {"rev-vdW-DF2": -0.42, "r²SCAN+rVV10": -0.61, "optB88-vdW": -0.33, "RPBE": -0.04, "range": "0.57 eV, 163% of their mean size (0.28 eV without RPBE)", "signs": "agree"}, "clean": {"rev-vdW-DF2": -0.49, "r²SCAN+rVV10": -0.67, "optB88-vdW": -0.39, "RPBE": -0.25}}, "top_above_the_products_eV": {"covered": {"rev-vdW-DF2": 0.76, "r²SCAN+rVV10": 0.78, "optB88-vdW": 0.73, "RPBE": 0.84, "range": "0.11 eV, 14% of their mean size (0.05 eV without RPBE)"}, "clean": {"rev-vdW-DF2": 0.75, "r²SCAN+rVV10": 0.79, "optB88-vdW": 0.72, "RPBE": 0.7}}, "reaction_energy_eV": {"covered": {"rev-vdW-DF2": -0.69, "r²SCAN+rVV10": -0.73, "optB88-vdW": -0.66, "RPBE": -0.63, "range": "0.10 eV, 15% of their mean size (0.07 eV without RPBE)", "signs": "agree"}, "clean": {"rev-vdW-DF2": -0.71, "r²SCAN+rVV10": -0.77, "optB88-vdW": -0.67, "RPBE": -0.66}}, "rise_of_the_top_from_the_clean_face_eV": {"rev-vdW-DF2": 0.07, "r²SCAN+rVV10": 0.06, "optB88-vdW": 0.06, "RPBE": 0.21, "range": "0.15 eV, of values near zero (0.01 eV without RPBE)", "signs": "agree"}, "entrance": "PET-MAD pressed the molecule through the layer onto the slab and lifted it off in several ways, and DFT relaxed only the highest point of the lowest one or two, with the height of its centre held and springs that keep its bonds from stretching far, which can raise it. A point whose layer then moved by over 0.8 Å is passed over, so the easiest way in may be lower. It lay 4.4 Å from the slab, and at -0.05 eV against the free molecule in rev-vdW-DF2. So no clear barrier over the gas was seen, but the potential may hide one further in. The layer moved by up to 0.5 Å in that relaxation, so a point further in may lie higher.", "rates": {"about": "By transition-state theory, at kT/h over the highest in free energy of the top and the two sides, with no tunnelling, diffusion or count of equivalent paths. Where two fragments meet, a constant is per site, and is to be multiplied by both coverages. The adsorbate's atoms vibrate harmonically on a rigid slab, with imaginary modes and those under 50 cm⁻¹ raised to that, which understates the entropy of what is loosely bound. They leave out the layer's own vibrations and the entropy of its arrangements.", "°C": [200, 300, 400], "forward": {"rev-vdW-DF2_zero_point_change_to_the_top_eV": -0.07, "rev-vdW-DF2_prefactor_over_the_top_at_300_°C_per_s": "1.5e+13", "log10_rate_constant_per_s": {"rev-vdW-DF2": [13.0, 13.1, 13.1], "r²SCAN+rVV10": [13.0, 13.1, 13.1], "optB88-vdW": [13.0, 13.1, 13.1], "RPBE": [11.6, 12.0, 12.2], "range": [1.4, 1.1, 0.9], "range_without_RPBE": [0.0, 0.0, 0.0]}}, "backward": {"rev-vdW-DF2_zero_point_change_to_the_top_eV": -0.06, "rev-vdW-DF2_prefactor_over_the_top_at_300_°C_per_s": "1.2e+14", "log10_rate_constant_per_s": {"rev-vdW-DF2": [6.4, 7.8, 8.9], "r²SCAN+rVV10": [6.0, 7.6, 8.6], "optB88-vdW": [6.8, 8.2, 9.2], "RPBE": [5.7, 7.3, 8.4], "range": [1.1, 0.9, 0.8], "range_without_RPBE": [0.8, 0.6, 0.6]}}, "from_the_gas": {"about": "Of an ideal gas that is trapped at every collision, and then either leaves or takes this step, on 15 sites a nm². It assumes a free way to where the path begins, which may be a ready hole in the layer, so the real chance may be orders of magnitude lower.", "collisions_per_site_and_s_at_10_Pa": [57000.0, 52000.0, 48000.0], "log10_chance_per_collision_if_the_way_in_is_free": {"rev-vdW-DF2": [0.0, 0.0, 0.0], "r²SCAN+rVV10": [0.0, 0.0, 0.0], "optB88-vdW": [0.0, 0.0, 0.0], "RPBE": [-0.5, -0.5, -0.5], "range": [0.5, 0.5, 0.5], "range_without_RPBE": [0.0, 0.0, 0.0]}}}, "in_rev-vdW-DF2": {"apart": {"H2*": "H to 1 Ru (×2)", "H*": "H to 3 Ru"}, "along_the_path": {"before": {"eV_against_the_top_on_the_structures_mesh": -0.01, "parting_H1–H2_Å": 0.95, "bonded": "H to 1 Ru (×2)"}, "top": {"eV_against_the_top_on_the_structures_mesh": 0.0, "parting_H1–H2_Å": 1.14, "bonded": "H to 1 Ru (×2)"}, "after": {"eV_against_the_top_on_the_structures_mesh": -0.73, "parting_H1–H2_Å": 3.15, "bonded": "H to 3 Ru (×2)"}}, "at_the_top": {"bonds_to_the_slab_Å": {"H1–Ru(s)": [1.66], "H2–Ru(s)": [1.66]}, "bader_charge_e": -0.14, "bader_charges_e": {"H1": -0.08, "H2": -0.06}, "work_function_eV": {"the_layer_alone": 3.92, "with_it": 3.83}, "wavenumbers_cm-1": "699i 122 179 287 1835 1898", "to_the_nearest_spectators_Å": ["H1–H(l) 3.66", "H1–H(l) 4.93"], "structure_Å": "H1 0.00 0.00 1.63; H2 -0.32 -1.09 1.55; Ru(s) -0.11 -0.44 0.03; H(l) 3.28 1.36 2.52; H(l) -0.30 4.86 2.34"}}, "notes": ["Some of the clean face's values are from a cell of another width."], "doubts": ["Some of these results are doubtful; see the notes after them."], "notes_on_the_results": {"doubts": ["On PET-MAD 9 of 40 starts of H2* on the clean face broke up, so it may split as it lands. Its state is only the lowest that stayed whole."]}, "run_times": ["a search for a fragment's layers with the learned potential PET-MAD (208 atoms): 3,954 s on 16 vCPUs (AMD EPYC).", "anneals by molecular dynamics, and relaxations with a learned potential, and not DFT (136 atoms): 114 s on one shared H100.", "relaxations with a learned potential, and not DFT (136 atoms): 2 s on one shared H100.", "rev-vdW-DF2 relaxation of a slab in our DFT code, 4 runs (136 atoms): 252 to 344 s each on 16 vCPUs (AMD EPYC).", "rev-vdW-DF2 single point on a slab in our DFT code, with a search for lower electronic states, 3 runs (136 to 138 atoms): 80 to 1,205 s each on 16 vCPUs (AMD EPYC, Intel Xeon).", "a search for a fragment's poses with the learned potential PET-MAD (102 atoms): 235 s on 16 vCPUs (AMD EPYC).", "a search for a step's saddles with the learned potential PET-MAD, 2 runs (102 to 138 atoms): 951 to 1,589 s each on 16 vCPUs (AMD EPYC).", "a search for a fragment's poses among spectators with the learned potential PET-MAD (138 atoms): 1,041 s on 16 vCPUs (AMD EPYC).", "rev-vdW-DF2 search for a saddle and its ends in our DFT code, with the learned potential PET-MAD choosing the steps (138 atoms): 1,886 s on 16 vCPUs (AMD EPYC).", "r²SCAN+rVV10 single point on a slab in our DFT code, with a search for lower electronic states, 2 runs (136 to 138 atoms): 345 to 437 s each on 16 vCPUs (AMD EPYC).", "optB88-vdW single point on a slab in our DFT code, with a search for lower electronic states, 2 runs (136 to 138 atoms): 120 to 250 s each on 16 vCPUs (AMD EPYC, Intel Xeon).", "RPBE single point on a slab in our DFT code, with a search for lower electronic states, 2 runs (136 to 138 atoms): 109 to 138 s each on 16 vCPUs (AMD EPYC).", "rev-vdW-DF2 force constants of an adsorbate by finite differences in our DFT code (138 atoms): 1,352 s on 16 vCPUs (Intel Xeon)."]}